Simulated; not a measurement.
{"formula": "Na3Er3ThTe8", "space_group": "R-3m", "property": "refractive index and optical absorption", "method": {"name": "r²SCAN+rVV10 by independent particles, moved to HSE06's gap, without excitons, local fields, phonons or spin–orbit coupling", "program": "our DFT code", "known_error": "We have no test with 4f electrons held in the core, and in our tests on 54 other crystals with direct gaps over 1.2 eV, it missed the refractive index measured below the gap by 3% on average."}, "notes": ["If p, d or f levels of Te form a band edge, spin–orbit coupling mixes them, which can brighten a weak or forbidden transition, though not one that parity forbids, and can shrink the spread between polarisations. The 4f electrons of Er are held in the core, so every transition from or to them is missing, and the real crystal can absorb light below these onsets.", "The onsets share the error of HSE06's gap. In our tests on six semiconductors with 4f electrons in the core, HSE06's gap was narrower than the measured one, mostly an edge of absorption, by 0.35 eV on average and by up to 0.6.", "The remaining notes are on the crystal's structure and ground state.", "Er is calculated as trivalent, with its 4f electrons held in the core, so their moment and levels are left out. Its PAW file is pslibrary's, regenerated with an added f projector that was set by agreement with VASP.", "The gap in r²SCAN+rVV10 is typically 20 to 30% too narrow, by our tests.", "With spin–orbit coupling a gap in r²SCAN+rVV10 is usually too narrow, so it needn't be nearer the real one than the gap without.", "The ground state's values with spin–orbit coupling are our DFT code's without it, plus the changes that VASP finds in r²SCAN, since our DFT code can't add it with our PAW files that hold 4f electrons in the core."], "caution": "Some of these results are doubtful; see the notes after them.", "values": {"refractive_index_at_long_wavelengths": 2.67, "electronic_permittivity": 7.14, "refractive_index_at_589_nm": 3.09, "refractive_index_at_589_nm_by_polarisation": {"across c": 3.22, "along c": 2.8}, "birefringence_at_long_wavelengths": 0.222, "birefringence_at_589_nm": 0.426, "abbe_number": null, "onset_of_direct_absorption_at_1_per_μm_eV": 2.44, "onset_above_band_gap_eV": 0.67, "onset_of_direct_absorption_at_10_per_μm_eV": 2.68, "direct_absorption_at_589_nm_per_μm": 0.29, "efficiency_of_an_ideal_solar_cell_0.5_μm_thick_by_direct_absorption_percent": 13.2}, "structure": {"cell": {"a": 8.749, "c": 22.19}, "sites": [["Na", "9d", 0.5, 0, 0.5], ["Er", "9e", 0.5, 0, 0], ["Th", "3a", 0, 0, 0], ["Te", "6c", 0, 0, 0.2556], ["Te", "18h", 0.1618, 0.8382, 0.5873]], "relaxed_in": "r²SCAN+rVV10", "starting_structure": "a calculated one from the Alexandria database"}, "ground_state": {"method": "r²SCAN+rVV10", "program": "our DFT code", "energy_above_hull_meV_per_atom": 19, "magnetic_order_without_4f_moments": "none"}, "notes_on_the_results": {"notes": ["Every transition is moved up by 0.27 eV, which makes the least direct gap 1.77 eV, as in HSE06. That is also its band gap.", "The transition across r²SCAN+rVV10's least direct gap, at Γ, is weak: its Kane energy 2|p|²/m is 0.03 eV, as a mean over polarisations (0.05 across c and 0.00 along c). Several states lie at each end, and the Kane energy is summed over those at one end. The first transition at that point whose mean Kane energy is 1 eV or more lies 0.80 eV higher.", "Direct absorption that is under 1 per μm, but can still matter in a thick piece, begins at the least direct gap of 1.77 eV.", "Some polarisation reaches 1 per μm at 2.35 eV, and at 2.56 eV all of them do, a spread of 0.21 eV. By axis, it is first reached at 2.35 eV across c and 2.56 eV along c.", "Up to 9 eV, the mean ε₂, smoothed by 0.1 eV, has peaks of 11 at 3.0 eV and 9.9 at 5.7 eV.", "Light of 589 nm lies above the direct gap, so the index there is the real part of a complex one, which we haven't tested and which can change fast with the wavelength. The mean index rises by 0.6658 from 656 to 486 nm, for an Abbe number of 3.1, which doesn't count, since the crystal absorbs at or near those wavelengths.", "Sunlight (AM1.5G) offers 20.4 mA/cm² above the band gap of 1.77 eV, of which a film 500 nm thick on a mirror, with no reflection at its front, absorbs 9.9. With only the radiative loss of a perfect absorber with that gap, a film's efficiency would be 13.2%.", "Spin–orbit coupling, which is left out, narrows the least direct gap by an estimated 0.31 eV, and may move the onsets by as much. The absorption at 589 nm could then be much stronger. A solar cell's efficiency could be far from this one.", "The remaining notes are on the crystal's structure and ground state.", "The ground state's band edges weren't searched for again with spin–orbit coupling, so its gap with that may be too wide."]}, "run_times": {"this_property": ["Our DFT code, HSE06 single point with band energies (15 atoms, 3×3×3 k-mesh, bands at 3 k-points): 2.6 min on 16 vCPUs (AMD EPYC).", "Our DFT code, r²SCAN+rVV10 single point with independent-particle optics (15 atoms, 50 k-points, 212 bands, k·p interpolation between the k-points): 65 s on 4 vCPUs (AMD EPYC).", "Our DFT code, r²SCAN+rVV10 single point with independent-particle optics (15 atoms, 50 k-points, 1 k-point for the optics, 52 empty bands): 31 s on 4 vCPUs (AMD EPYC).", "Together these used 49 vCPU-minutes."]}}